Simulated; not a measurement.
{"property": "how strain changes a hop's barrier", "host": "quartz-type GeO2", "formula": "GeO2", "defect": "an interstitial Cr", "symbol": "Cr_i", "method": "Plane-wave PAW DFT, in a supercell of 126 sites with one k-point away from Γ, Gaussian smearing of 0.01 eV and no symmetry, at 0 K and without vibrations, dispersion or spin–orbit coupling. The starts are the lowest form and the highest saddle of the lowest path for long-range travel that a search with elastic bands had found in r²SCAN, without strain and with an older build. r²SCAN relaxed the atoms to 0.005 eV/Å without strain, and to 0.01 at each strain of the series. The saddle, to twice those forces, came from a minimum-mode search that tested its curvature and order once but not its ends, and was mostly followed by relaxations across that mode and our own Newton steps along it. HSE06 and PBEsol each moved the atoms again, without strain. Each method has its own lattice and elastic constants, and its cutoff's middle is 570 eV in r²SCAN, 510 eV in HSE06 and 510 eV in PBEsol. Each relaxed cell was searched for lower electronic states, with an open shell's net spin held. A strained one starts from the unstrained structure and magnetic order, so another form may come lower under strain. Dipoles come from the stress less the perfect supercell's, averaged over the defect's own symmetry. Charged formation energies have Kumagai and Oba's correction, with r²SCAN's static permittivity and its slope in the strain. Their dipoles take the band edge's own slope, in place of the program's estimated offset. A barrier is a plain difference of energies.", "known_error": "This kind missed its check against measurements. The main methods missed five measured migration volumes, all small, by 93% of their mean size on average. Only one was in a host with a gap, germanium, where r²SCAN has the right sign but over twice the size. No saddle's anisotropy was checked. A migration volume can depend on the supercell's size, mostly in oxides and Ge. In r²SCAN a larger supercell changed 13 of 77 migration volumes by over 10% and 0.5 Å³, with a median of 19% among those. Ten of them were among the 32 in oxides, and two among the five in Ge.", "definitions": "Strain and stress are positive in tension. The conventional cell's a lies along x and its b in the plane of x and y, and tensors are listed as xx, yy, zz, yz, xz and xy. The elastic dipole is minus the formation energy's slope in the strain, with the atoms' chemical potentials fixed. The relaxation volume is that energy's slope in the pressure, where 1 Å³ is 6.24 meV/GPa. It's the crystal's change of volume at a fixed number of sites. An atom's listed neighbours are only its nearest, and may leave out bonds that are over about a tenth longer. A charged defect's values depend on where its electrons go, and have the Fermi level tied to the valence band's top unless they name the conduction band. Where a strain splits either edge, dipoles and slopes take its mean. The barrier is the saddle's energy over the lowest form's, which needn't lie beside it, and leaves out the defect's formation. The migration dipole is the saddle's less the mean over the lowest form's orientations, and a positive migration volume means that pressure raises the barrier. Under biaxial strain the crystal is a film on the named plane with a free face, and under uniaxial stress a bar along the named direction with free sides, both by linear elasticity. Slopes are for the printed orientation under each equivalent plane or direction. The series takes at each sign the one that lowers the energy most, as if the defect could turn, and does so for the form and the saddle separately, so it gives the easiest copy of this hop, which needn't be enough for long-range travel. The barrier's slopes hold only while a strain splits the lowest form's orientations by less than kT.", "notes": ["This charge needn't be the stable one at a given Fermi level.", "Without strain, one such path runs only along one line, or any equivalent one, and the search found none as low that spreads further.", "All the methods share a supercell and k-point that needn't have the host's symmetry. Where an unpaired electron has nearly equal orbitals to choose from, that can pick one or turn the dipole.", "At some strains the program doubted the state or energy of the saddle (changed_orbitals)."], "host_crystal": {"space_group": "P3_121", "a_b_c_Å": {"r²SCAN": [4.987, 4.987, 5.675], "HSE06": [5.066, 5.066, 5.698], "PBEsol": [4.989, 4.989, 5.691]}, "volume_per_atom_Å3": {"r²SCAN": 13.58, "HSE06": 14.07, "PBEsol": 13.63}, "bulk_modulus_GPa": {"r²SCAN": 40, "HSE06": 37, "PBEsol": 36}, "elastic_constants_in_r²SCAN_GPa": {"C11": 62, "C12": 24, "C13": 25, "C33": 111, "C44": 34, "C66": 19}, "band_gap_eV": {"r²SCAN": 4.22, "HSE06": 5.51, "PBEsol": 3.38}, "gap_under_pressure_meV_per_GPa": {"r²SCAN": 41.7, "HSE06": 56.0, "PBEsol": 31.1}}, "lowest_form": {"charge": 2, "net_spin_μB": 4, "structure_in_r²SCAN": {"point_group_within_0.04_Å": "1", "in_words": "One Cr lies between the sites, with 2 O at 1.99 Å and 2 O at 2.20 to 2.21 Å. The host's other largest moves are O by 0.57 Å and O by 0.54 Å. The largest moments, in μB, are 3.67 on Cr.", "nearest_atoms_Å": ["Cr 0.00 0.00 0.00", "O -0.07 -1.93 0.49", "O -0.07 1.93 -0.47", "O 0.60 1.03 1.85", "O 0.60 -1.05 -1.85"]}, "Bader_charges_and_volumes_in_r²SCAN": "Cr +1.49 e and 11.4 Å³; the perfect host's Ge +2.56 e and 7.6 Å³; the perfect host's O -1.28 e and 16.6 Å³", "elastic_dipole_eV": {"r²SCAN": [-1.4, 5.9, 1.4, -1.6, -0.2, 0.0], "HSE06": [-1.6, 4.9, 0.1, -1.2, -0.3, 0.0], "PBEsol": [-1.4, 5.1, 1.5, -1.3, -0.2, 0.0]}, "relaxation_volume_Å3": {"r²SCAN": 8.4, "HSE06": 5.9, "PBEsol": 8.1}, "relaxation_volume_with_the_Fermi_level_at_the_conduction_band_Å3": {"r²SCAN": 21.7, "HSE06": 23.8, "PBEsol": 18.0}}, "saddle": {"charge": 2, "net_spin_μB": 4, "structure_in_r²SCAN": {"point_group_within_0.04_Å": "1", "in_words": "One Cr lies between the sites, with 4 O at 2.03 to 2.06 Å and 2 Ge at 2.82 to 2.85 Å. The host's other largest moves are Ge by 0.41 Å and O by 0.30 Å. The largest moments, in μB, are 3.63 on Cr.", "nearest_atoms_Å": ["Cr 0.00 0.00 0.00", "O 1.11 1.16 1.24", "O 0.14 -1.92 -0.64", "O 0.38 1.58 -1.24", "O -1.79 -0.79 0.63", "Ge 1.37 2.47 0.00", "Ge -1.46 -2.45 0.01"]}, "Bader_charges_and_volumes_in_r²SCAN": "Cr +1.49 e and 12.2 Å³", "elastic_dipole_eV": {"r²SCAN": [0.7, 3.1, 3.7, 0.4, -0.2, 2.4], "HSE06": [0.6, 2.8, 2.4, 0.6, -0.4, 2.1], "PBEsol": [0.5, 2.7, 3.6, 0.5, -0.3, 2.2]}, "relaxation_volume_Å3": {"r²SCAN": 8.8, "HSE06": 7.8, "PBEsol": 8.5}, "relaxation_volume_with_the_Fermi_level_at_the_conduction_band_Å3": {"r²SCAN": 22.2, "HSE06": 25.8, "PBEsol": 18.5}}, "hop": {"largest_moves_between_its_ends": "Cr by (-0.8, 0.5, 1.9) Å", "barrier_eV": {"r²SCAN": 0.41, "HSE06": 0.39, "PBEsol": 0.38}, "migration_dipole_eV": {"r²SCAN": [-1.6, 0.9, 2.2, 0.4, -0.2, 2.4], "HSE06": [-1.1, 1.1, 2.3, 0.6, -0.4, 2.1], "PBEsol": [-1.4, 0.8, 2.1, 0.5, -0.3, 2.2]}, "migration_volume_Å3": {"r²SCAN": 0.4, "HSE06": 1.9, "PBEsol": 0.4}, "slopes_of_the_barrier": {"meV_per_%_of_biaxial_strain": {"(0 0 1)": {"r²SCAN": 17, "HSE06": 10, "PBEsol": 16}}, "meV_per_%_of_strain_under_uniaxial_stress": {"[1 0 0]": {"r²SCAN": 22, "HSE06": 17, "PBEsol": 20}, "[1 1 0]": {"r²SCAN": -30, "HSE06": -25, "PBEsol": -27}, "[0 1 0]": {"r²SCAN": 25, "HSE06": 20, "PBEsol": 23}}}, "classical_rates_with_an_assumed_prefactor_of_1e13_per_s": {"at_400_°C": {"log10_of_hops_per_s": {"r²SCAN": 10.0, "HSE06": 10.1, "PBEsol": 10.2}, "factor_at_1_GPa_of_pressure": {"r²SCAN": 0.96, "HSE06": 0.82, "PBEsol": 0.96}, "range_of_the_methods_in_decades": 0.2}}}, "agreement_of_the_methods": "Each of the defect's volumes and slopes has 3 methods. Of the 9 that aren't close to zero, they agree on every sign, and their range is a median 24% of the largest size.", "series_in_r²SCAN": {"hydrostatic_pressure": {"volume_change_%": [-1.5, 0.0, 1.5], "pressure_GPa": [0.62, 0.0, -0.58], "lowest_form": {"mean_distance_from_Cr_to_its_4_nearest_O_Å": [2.096, 2.098, 2.101]}, "saddle": {"mean_distance_from_Cr_to_its_4_nearest_O_Å": [2.039, 2.041, 2.044]}, "barrier_eV": [0.408, 0.407, 0.405]}, "biaxial_strain_on_(0 0 1)": {"strain_%": [-2.0, -1.0, 0.0, 1.0, 2.0], "stress_GPa": [-1.6, -0.77, 0.0, 0.72, 1.4], "volume_change_per_unit_strain": 1.54, "lowest_form": {"mean_distance_from_Cr_to_its_4_nearest_O_Å": [2.094, 2.096, 2.098, 2.102, 2.106]}, "saddle": {"mean_distance_from_Cr_to_its_4_nearest_O_Å": [2.034, 2.037, 2.041, 2.046, 2.056]}, "barrier_eV": [0.365, 0.388, 0.407, 0.421, 0.427]}, "uniaxial_stress_along_[1 0 0]_unless_another_is_named": {"strain_%": [-1.0, 0.0, 1.0], "stress_GPa": [-0.51, 0.0, 0.51], "volume_change_per_unit_strain": 0.52, "lowest_form": {"direction": ["[1 0 0]", null, "[0 1 0]"], "mean_distance_from_Cr_to_its_4_nearest_O_Å": [2.098, 2.098, 2.1]}, "saddle": {"direction": ["[0 1 0]", null, "[1 1 0]"], "mean_distance_from_Cr_to_its_4_nearest_O_Å": [2.041, 2.041, 2.045]}, "barrier_eV": [0.43, 0.407, 0.402]}}, "run_times": ["r²SCAN relaxation and search for lower states of the perfect supercell, in the DFT code (126 atoms): 163 s on 8 vCPUs (AMD EPYC).", "r²SCAN relaxation and search for lower states, in the DFT code (127 atoms): 333 s on 8 vCPUs (AMD EPYC 9755).", "r²SCAN relaxations and searches for lower states under strain of the perfect supercell, in the DFT code, 5 runs (126 atoms): 282 to 510 s each on 8 vCPUs (AMD EPYC).", "r²SCAN relaxations and searches for lower states under strain, in the DFT code (127 atoms): 2,156 s on 8 vCPUs (AMD EPYC 9755).", "r²SCAN saddle search and search for lower states, in the DFT code (127 atoms): 2,248 s on 8 vCPUs (AMD EPYC 9755).", "r²SCAN saddle searches and searches for lower states under strain, in the DFT code (127 atoms): 4,962 s on 8 vCPUs (AMD EPYC 9755).", "HSE06 relaxation and search for lower states of the perfect supercell, in the DFT code (126 atoms): 28 s on one H200.", "HSE06 relaxation and search for lower states, in the DFT code (127 atoms): 31 s on one H100.", "HSE06 saddle search and search for lower states, in the DFT code (127 atoms): 76 s on one H100.", "PBEsol relaxation and search for lower states of the perfect supercell, in the DFT code (126 atoms): 83 s on 8 vCPUs (AMD EPYC).", "PBEsol relaxation and search for lower states, in the DFT code (127 atoms): 206 s on 8 vCPUs (AMD EPYC 9755).", "PBEsol saddle search and search for lower states, in the DFT code (127 atoms): 234 s on 8 vCPUs (AMD EPYC 9755)."]}